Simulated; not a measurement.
{"material": "amorphous SiO₂/largely crystalline HfO₂ with an oxide layer of 75% Tc and 25% B", "family": "dipole layers between amorphous silica and largely crystalline hafnia", "design": {"dopant": "B", "codopant": "Tc", "share": 75}, "added_cations_1e14_per_cm2": {"B": 1.81, "Tc": 5.44}, "method": "Learned potentials made this structure. NEP89 quenched the two films, and PET-MAD relaxed them, and then, with every mass set to 25 u, melted the middle of the stack at 5000 K, held it at 3200 K for 4.5 ps, cooled it to 1400 K in 9 ps and then to 100 K, and relaxed it. r²SCAN at 500 eV (PAW, Γ point, dipole correction) then relaxed it for up to 12 steps, towards 0.12 eV/Å. Atoms tagged 0 stayed where the potentials put them, and those tagged 2 moved as one body. The undoped stacks' and crystalline oxides' values were calculated beforehand in the DFT code, with the same PAW files. A threshold shift is the vacuum step of a blank, which is the same stack with a layer of HfO₂, less this stack's. In trials with Tc alone, no chain of bonds joined the silica to the hafnia in 8 of 11 cells. The shift of such a cell is that of two separate faces with the oxide between them, and not of a bonded gate stack.", "check_against_measurements": "This method missed its check: for six elements, differences between mean shifts were 0.32 V off, where 0.25 was allowed and predicting no change gives 0.44. That supports a large change's direction, and not its size. The other quantities are unchecked. No measured shift was compared for B. No measured shift was compared for Tc.", "limits": "There is no silicon channel, gate metal or fixed charge, and the layer was put at the interface by hand. The potentials have no explicit long-range electrostatics. PET-MAD's energies favour large dipoles more than r²SCAN's do, so it probably exaggerates differences between layers. The slab's free faces can set its gap. The melt's height is fixed by an assumed volume for each oxide, which the added thickness mostly repeats.", "note": "This is one small glass. Its step scatters from glass to glass by 0.6 to 1.2 V, depending on the layer, so only the mean of many is a prediction. A state's shares are as the DFT code divides it among the atoms, and another division would give other shares.", "zero_of_the_shifts": "The blank only adds HfO₂ to HfO₂, which should shift nothing, yet its vacuum step lies 0.26 ± 0.05 V from that of the stack with no layer, for an unknown cause. So the zero of these shifts is unsure by about that much, and those from the blank were mostly more negative than the measured ones.", "r2SCAN": {"vacuum_step_hafnia_less_silica_eV": -1.014, "slab_gap_eV": 1.624, "highest_filled_state_shares": {"O": 0.93, "Si": 0.0, "Hf": 0.07, "Tc": 0.0, "B": 0.0}, "lowest_empty_state_shares": {"O": 0.47, "Si": 0.01, "Hf": 0.02, "Tc": 0.51, "B": 0.0}, "threshold_shift_V": -0.409, "largest_force_left_eV_per_angstrom": 1.573, "dopants": {"B": {"effective_coordination_number": 2.99, "oxygen_bond_angstrom": 1.373, "share_of_its_oxygens_on_Si": 0.83, "share_of_its_oxygens_on_Hf": 0.0}, "Tc": {"effective_coordination_number": 3.88, "oxygen_bond_angstrom": 1.729, "share_of_its_oxygens_on_Si": 0.12, "share_of_its_oxygens_on_Hf": 0.36}}, "Si_O_Si_bridges": 44, "oxygens_on_one_Si": 8, "O_O_bonds": 0}, "structure_from_the_learned_potentials": {"cell_angstrom": [10.5, 10.5, 32.0], "elements": "O O Si O O O O O O Si Si O Si Si Si O O O Si O O O Si O O O Si Si O O Si O O O Si O Si O O Si O O O O O Si O Si O Si Si O O Si Si Si O O O O O Si O O O O Si Si O O O O Hf Hf O Hf O O Hf O Hf O O Hf Hf O Hf O Hf O O O O O O Hf O O O O O Hf O Hf O O Hf Hf O O Hf O O O O O O O O O Hf O O O O Hf O O Hf Hf Hf O O Hf O Hf Hf O O O O O Hf O O O Tc O O O O O B O O O O O O B Tc O O O O O Tc O Tc O Tc O O O O Tc", "tags": "10000100011111010100010000011110100100011101110110011100100100010010101011121212111122212122221111112211112121212221212212112212111122222222112211111111111111111111111111111111", "positions_angstrom": [[5.452, 4.342, 10.428], [2.27, 1.735, 8.629], [4.449, 5.534, 6.431], [8.019, 7.15, 5.438], [8.524, 3.012, 6.663], [0.241, 7.064, 11.069], [5.318, 6.712, 5.69], [0.569, 9.319, 8.878], [6.514, 10.289, 7.929], [2.967, 0.787, 9.766], [3.081, 6.957, 11.999], [5.808, 8.554, 9.938], [10.412, 2.475, 12.776], [2.3, 1.096, 12.647], [6.81, 8.898, 8.746], [9.929, 1.18, 13.643], [5.598, 1.404, 6.066], [8.326, 9.05, 9.369], [6.651, 0.181, 6.33], [6.735, 7.722, 7.636], [9.37, 0.597, 8.082], [3.89, 1.284, 12.896], [8.494, 4.187, 7.776], [1.124, 5.967, 8.554], [9.398, 8.479, 7.129], [2.342, 7.92, 7.407], [1.857, 1.486, 7.041], [9.602, 3.625, 10.417], [4.408, 1.304, 10.313], [1.749, 7.185, 12.903], [6.606, 3.876, 11.5], [7.057, 4.287, 8.476], [4.149, 6.054, 12.821], [2.818, 5.676, 6.337], [5.484, 4.293, 8.82], [10.042, 6.438, 13.304], [4.62, 2.615, 6.563], [8.17, 0.663, 5.894], [8.886, 5.684, 7.359], [5.429, 8.715, 11.493], [1.547, 0.037, 13.657], [1.217, 3.014, 20.897], [1.88, 10.378, 6.809], [3.847, 8.355, 11.668], [9.942, 2.265, 11.227], [1.079, 5.956, 10.172], [4.791, 5.529, 8.026], [9.885, 5.127, 14.262], [5.762, 10.224, 11.946], [1.972, 9.331, 8.042], [1.638, 6.504, 7.087], [8.106, 4.04, 10.924], [1.534, 2.511, 12.871], [5.728, 6.262, 13.099], [9.27, 1.555, 6.759], [6.573, 7.714, 6.016], [2.623, 6.135, 10.671], [0.367, 1.914, 6.482], [4.869, 4.063, 5.831], [6.212, 2.361, 11.956], [4.868, 2.918, 8.165], [9.285, 6.987, 6.477], [3.149, 9.836, 9.034], [6.516, 4.916, 12.74], [9.59, 3.572, 8.804], [6.321, 9.27, 5.544], [5.094, 1.194, 11.791], [9.541, 9.507, 8.385], [2.059, 0.63, 11.104], [3.066, 2.214, 6.244], [0.374, 4.598, 10.702], [0.346, 6.641, 6.086], [4.812, 4.376, 22.454], [8.314, 4.467, 22.47], [10.435, 10.254, 17.955], [3.194, 0.741, 25.024], [4.736, 8.033, 21.515], [8.444, 9.833, 24.546], [3.236, 6.737, 20.902], [6.692, 7.428, 26.559], [7.3, 1.846, 21.077], [8.586, 8.13, 20.951], [1.361, 5.62, 20.782], [5.09, 9.782, 22.476], [10.193, 5.989, 25.036], [3.19, 4.615, 26.509], [8.447, 3.324, 26.132], [10.256, 8.401, 22.727], [4.945, 8.576, 26.13], [3.608, 8.225, 19.179], [1.445, 7.105, 24.743], [4.942, 1.86, 24.739], [4.944, 7.107, 24.741], [3.191, 9.865, 26.492], [10.245, 5.462, 22.852], [8.574, 9.647, 22.37], [10.192, 0.444, 22.949], [1.82, 8.467, 17.017], [8.885, 2.841, 21.63], [5.107, 9.96, 17.688], [10.192, 7.427, 26.558], [3.194, 5.988, 25.036], [1.922, 8.06, 21.543], [1.321, 9.805, 22.43], [2.277, 6.044, 18.432], [5.294, 3.764, 15.447], [6.693, 5.991, 25.033], [1.912, 3.916, 19.233], [10.197, 2.175, 26.552], [5.441, 5.746, 20.56], [8.444, 8.579, 26.131], [8.177, 8.156, 16.331], [8.449, 4.583, 24.553], [1.448, 1.859, 24.734], [1.439, 9.831, 24.545], [6.628, 0.652, 22.791], [6.696, 9.871, 26.502], [9.424, 1.907, 19.218], [4.949, 9.832, 24.546], [10.198, 4.617, 26.51], [10.25, 6.969, 21.321], [3.194, 2.171, 26.559], [6.638, 5.823, 22.921], [8.457, 5.746, 20.966], [4.939, 4.581, 24.553], [4.943, 3.324, 26.134], [3.209, 0.051, 22.81], [6.694, 4.618, 26.504], [1.671, 4.224, 22.357], [5.12, 4.234, 19.15], [6.838, 7.125, 21.301], [3.247, 5.863, 22.783], [8.442, 7.108, 24.741], [10.196, 0.74, 25.026], [6.694, 2.178, 26.555], [1.444, 8.575, 26.13], [6.694, 0.742, 25.027], [3.196, 7.425, 26.562], [10.193, 9.869, 26.501], [8.445, 1.859, 24.739], [8.594, 5.16, 15.264], [10.285, 6.67, 17.033], [1.446, 3.324, 26.132], [1.444, 4.58, 24.551], [6.814, 8.593, 22.711], [0.374, 7.827, 19.41], [9.524, 4.226, 16.762], [9.752, 3.844, 13.266], [9.404, 2.616, 16.341], [6.408, 8.172, 19.303], [6.225, 2.738, 19.631], [5.54, 5.595, 17.564], [0.234, 0.148, 14.065], [3.378, 5.645, 15.792], [8.02, 0.354, 16.608], [5.862, 6.444, 14.745], [3.585, 3.593, 18.173], [6.249, 7.603, 12.37], [5.105, 10.481, 20.412], [0.478, 6.924, 12.434], [5.042, 9.211, 19.172], [0.282, 4.272, 18.043], [8.195, 0.155, 20.736], [0.46, 4.765, 15.424], [10.175, 9.706, 14.891], [3.544, 4.412, 20.577], [8.403, 9.62, 15.538], [1.587, 1.89, 18.462], [1.088, 7.265, 17.922], [7.322, 9.696, 14.256], [0.286, 0.925, 19.105], [6.486, 3.334, 22.34], [8.142, 4.584, 17.672], [3.307, 3.207, 22.882], [0.853, 0.054, 20.543], [5.009, 5.338, 15.914]]}, "structure_after_r2SCAN": {"cell_angstrom": [10.5, 10.5, 32.0], "elements": "O O Si O O O O O O Si Si O Si Si Si O O O Si O O O Si O O O Si Si O O Si O O O Si O Si O O Si O O O O O Si O Si O Si Si O O Si Si Si O O O O O Si O O O O Si Si O O O O Hf Hf O Hf O O Hf O Hf O O Hf Hf O Hf O Hf O O O O O O Hf O O O O O Hf O Hf O O Hf Hf O O Hf O O O O O O O O O Hf O O O O Hf O O Hf Hf Hf O O Hf O Hf Hf O O O O O Hf O O O Tc O O O O O B O O O O O O B Tc O O O O O Tc O Tc O Tc O O O O Tc", "tags": "10000100011111010100010000011110100100011101110110011100100100010010101011121212111122212122221111112211112121212221212212112212111122222222112211111111111111111111111111111111", "positions_angstrom": [[5.453, 4.362, 10.424], [2.27, 1.735, 8.629], [4.449, 5.534, 6.431], [8.019, 7.15, 5.438], [8.524, 3.012, 6.663], [0.252, 7.116, 10.994], [5.318, 6.712, 5.69], [0.569, 9.319, 8.878], [6.514, 10.289, 7.929], [3.018, 0.799, 9.748], [3.082, 7.008, 12.007], [5.827, 8.565, 9.952], [10.488, 2.609, 12.866], [2.422, 1.272, 12.612], [6.81, 8.898, 8.746], [10.119, 1.283, 13.748], [5.598, 1.404, 6.066], [8.327, 9.053, 9.363], [6.651, 0.181, 6.33], [6.735, 7.722, 7.636], [9.37, 0.597, 8.082], [4.009, 1.481, 12.814], [8.494, 4.187, 7.776], [1.124, 5.967, 8.554], [9.398, 8.479, 7.129], [2.342, 7.92, 7.407], [1.857, 1.486, 7.041], [9.602, 3.68, 10.431], [4.497, 1.254, 10.248], [1.726, 7.328, 12.844], [6.632, 3.92, 11.482], [7.057, 4.287, 8.476], [4.091, 6.096, 12.887], [2.818, 5.676, 6.337], [5.484, 4.293, 8.82], [10.035, 6.532, 13.222], [4.62, 2.615, 6.563], [8.17, 0.663, 5.894], [8.886, 5.684, 7.359], [5.455, 8.716, 11.513], [1.772, 0.208, 13.665], [2.04, 4.076, 20.969], [1.88, 10.378, 6.809], [3.866, 8.386, 11.651], [9.899, 2.383, 11.357], [1.104, 5.979, 10.168], [4.791, 5.529, 8.026], [10.006, 5.342, 14.337], [5.794, 10.228, 11.977], [1.972, 9.331, 8.042], [1.638, 6.504, 7.087], [8.133, 4.189, 10.932], [1.616, 2.668, 12.815], [5.681, 6.255, 13.153], [9.27, 1.555, 6.759], [6.573, 7.714, 6.016], [2.639, 6.15, 10.688], [0.367, 1.914, 6.482], [4.869, 4.063, 5.831], [6.349, 2.353, 11.83], [4.868, 2.918, 8.165], [9.285, 6.987, 6.477], [3.149, 9.836, 9.034], [6.449, 4.898, 12.756], [9.59, 3.572, 8.804], [6.321, 9.27, 5.544], [5.195, 1.216, 11.726], [9.541, 9.507, 8.385], [2.134, 0.734, 11.102], [3.066, 2.214, 6.244], [0.386, 4.632, 10.704], [0.346, 6.641, 6.086], [5.592, 5.466, 22.553], [9.089, 5.537, 22.592], [10.945, 11.43, 18.162], [3.99, 1.802, 25.132], [5.492, 9.099, 21.599], [9.24, 10.894, 24.653], [4.0, 7.81, 20.909], [7.489, 8.489, 26.666], [8.162, 2.91, 21.186], [9.377, 9.166, 21.103], [2.12, 6.639, 20.854], [5.888, 10.838, 22.582], [10.99, 7.05, 25.143], [3.986, 5.675, 26.616], [9.243, 4.385, 26.239], [11.08, 9.44, 22.835], [5.741, 9.636, 26.237], [4.475, 9.315, 19.254], [2.241, 8.166, 24.85], [5.738, 2.92, 24.846], [5.74, 8.168, 24.848], [3.988, 10.926, 26.6], [11.039, 6.539, 22.953], [9.368, 10.683, 22.499], [11.004, 1.481, 23.046], [2.601, 9.703, 17.394], [9.708, 3.854, 21.943], [5.983, 11.063, 17.819], [10.988, 8.488, 26.666], [3.99, 7.049, 25.143], [2.609, 9.119, 21.43], [2.104, 10.846, 22.517], [3.103, 7.193, 18.63], [5.387, 3.925, 15.816], [7.489, 7.052, 25.14], [2.642, 5.009, 19.316], [10.994, 3.235, 26.659], [6.251, 6.815, 20.604], [9.24, 9.639, 26.238], [8.612, 8.66, 16.852], [9.245, 5.644, 24.66], [2.244, 2.919, 24.841], [2.235, 10.891, 24.652], [7.43, 1.716, 22.896], [7.492, 10.931, 26.609], [10.16, 3.082, 19.617], [5.745, 10.892, 24.654], [10.995, 5.678, 26.617], [11.039, 8.012, 21.403], [3.99, 3.232, 26.666], [7.407, 6.889, 23.028], [9.228, 6.774, 21.062], [5.736, 5.642, 24.66], [5.739, 4.385, 26.241], [3.997, 1.068, 22.912], [7.49, 5.678, 26.611], [2.449, 5.296, 22.456], [5.952, 5.285, 19.261], [7.628, 8.178, 21.402], [4.005, 6.941, 22.831], [9.238, 8.168, 24.848], [10.992, 1.8, 25.133], [7.49, 3.238, 26.662], [2.24, 9.635, 26.237], [7.49, 1.803, 25.134], [3.992, 8.486, 26.669], [10.989, 10.929, 26.608], [9.241, 2.919, 24.846], [8.852, 5.56, 15.456], [11.499, 7.686, 16.625], [2.243, 4.384, 26.239], [2.24, 5.64, 24.658], [7.586, 9.641, 22.819], [0.777, 8.56, 19.283], [10.046, 5.127, 17.039], [9.86, 3.936, 13.508], [9.665, 3.482, 17.191], [7.262, 9.255, 19.439], [7.075, 3.799, 19.708], [6.182, 6.307, 17.463], [0.477, 0.262, 14.094], [3.521, 5.956, 16.069], [8.41, 0.864, 16.243], [5.867, 6.413, 14.767], [4.355, 4.718, 18.192], [6.227, 7.575, 12.385], [5.922, 11.564, 20.53], [0.471, 7.02, 12.368], [5.899, 10.293, 19.288], [1.003, 5.373, 18.097], [8.996, 1.183, 20.863], [0.712, 5.202, 15.432], [10.469, 9.768, 14.891], [4.337, 5.482, 20.618], [8.731, 9.819, 15.604], [2.224, 3.001, 18.531], [1.874, 8.307, 17.933], [7.604, 9.465, 14.383], [0.963, 2.055, 19.284], [7.253, 4.418, 22.37], [8.91, 5.97, 17.989], [4.093, 4.297, 22.971], [1.655, 1.139, 20.633], [5.126, 5.521, 16.203]]}, "run_times": ["melt and quench of 2 cells with the learned potential PET-MAD, 64 runs (176 atoms): 3,810 to 7,221 s each on 4 vCPUs (AMD EPYC).", "r²SCAN relaxation, 127 runs (176 atoms): 197 to 989 s each on 16 vCPUs (AMD EPYC, Intel Xeon).", "HSE06 single point, 3 runs (176 atoms): 1,290 to 1,454 s each on 16 vCPUs (AMD EPYC, Intel Xeon)."]}